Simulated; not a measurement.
{"series": "Ions by the loss of Cl from PtCl2(CO)ₙ, in the gas", "what_changes": "the number of CO ligands, n", "about": "These values are gathered from the members' own records, and the series may have further members that aren't given here. A pair of members is compared in the methods that have both. The methods disagree on it if two put it in opposite orders, each by more than any stated margin, and it's otherwise too close to tell if one is within that margin. Signs are counted likewise. A percentage is null where the mean size is within the margin. Agreement between methods doesn't show that they're right.", "quantities": [{"quantity": "the threshold at 0 K of dissociative attachment, with the electron on what is lost, in eV", "methods_and_checks": ["A threshold is the least energy that an electron has to bring for the parts at rest, with no barrier or resonance calculated, and a negative one means that the step gives out energy. Single points in PySCF, in a triple-zeta basis with diffuse functions (quadruple zeta for CCSD(T)), on ωB97X-D3(BJ) structures, with a shared spin–orbit shift and, unless the value is vertical, zero-point energy. A member may never have been made. Each ion has the lowest form that any start reached. Other isomers weren't searched for, and may lie lower. Thresholds of attachment aren't checked against measurements."], "members": [{"member": "e⁻ + PtCl2 → PtCl + Cl⁻", "ωB97M-V": -0.25, "PBE0-D3(BJ)": 0.13, "r²SCAN-D4": 0.57, "B2GP-PLYP-D3(BJ)": -0.02, "CCSD(T)": 0.03}, {"member": "e⁻ + PtCl2(CO) → PtCl(CO) + Cl⁻", "ωB97M-V": -1.19, "PBE0-D3(BJ)": -0.97, "r²SCAN-D4": -0.77, "B2GP-PLYP-D3(BJ)": -0.97, "CCSD(T)": -0.98}, {"member": "e⁻ + PtCl2(CO)2 → PtCl(CO)2 + Cl⁻", "ωB97M-V": -0.26, "PBE0-D3(BJ)": -0.19, "r²SCAN-D4": -0.2, "B2GP-PLYP-D3(BJ)": -0.16, "CCSD(T)": -0.17}], "agreement": {"margin": 0.05, "all methods": {"on_each_member's_sign": {"agree": 2, "disagree": 1}, "on_each_pair's_order": {"agree": 2, "disagree": 0, "too_close_to_tell": 1}}, "PBE0-D3(BJ) against ωB97M-V": {"on_each_member's_sign": {"agree": 2, "disagree": 1}, "on_each_pair's_order": {"agree": 2, "disagree": 0, "too_close_to_tell": 1}, "mean_difference": 0.223, "mean_absolute_difference_as_percent_of_the_mean_size": 39.4, "mean_absolute_difference_in_changes_between_members_as_percent_of_their_mean_size": 33.0}, "r²SCAN-D4 against ωB97M-V": {"on_each_member's_sign": {"agree": 2, "disagree": 1}, "on_each_pair's_order": {"agree": 2, "disagree": 0, "too_close_to_tell": 1}, "mean_difference": 0.433, "mean_absolute_difference_as_percent_of_the_mean_size": 76.5, "mean_absolute_difference_in_changes_between_members_as_percent_of_their_mean_size": 80.9}, "B2GP-PLYP-D3(BJ) against ωB97M-V": {"on_each_member's_sign": {"agree": 2, "disagree": 0, "too_close_to_tell": 1}, "on_each_pair's_order": {"agree": 2, "disagree": 0, "too_close_to_tell": 1}, "mean_difference": 0.183, "mean_absolute_difference_as_percent_of_the_mean_size": 32.4, "mean_absolute_difference_in_changes_between_members_as_percent_of_their_mean_size": 13.8}, "CCSD(T) against ωB97M-V": {"on_each_member's_sign": {"agree": 2, "disagree": 0, "too_close_to_tell": 1}, "on_each_pair's_order": {"agree": 2, "disagree": 0, "too_close_to_tell": 1}, "mean_difference": 0.193, "mean_absolute_difference_as_percent_of_the_mean_size": 34.1, "mean_absolute_difference_in_changes_between_members_as_percent_of_their_mean_size": 20.2}}}, {"quantity": "the threshold at 0 K of dissociative ionisation, in eV", "methods_and_checks": ["A threshold is the least energy that an electron has to bring for the parts at rest, with no barrier or resonance calculated, and a negative one means that the step gives out energy. Single points in PySCF, in a triple-zeta basis with diffuse functions (quadruple zeta for CCSD(T)), on ωB97X-D3(BJ) structures, with a shared spin–orbit shift and, unless the value is vertical, zero-point energy. A member may never have been made. Each ion has the lowest form that any start reached. Other isomers weren't searched for, and may lie lower. The check that follows covers only the members that are marked as within it. On 16 measured thresholds of dissociative ionisation (of halomethanes, three hydrides and three carbonyls), ωB97M-V is off by a mean of 0.25 eV (2.1%), which passes the limit of 3% that was set beforehand, as do its trends."], "members": [{"member": "e⁻ + PtCl2 → PtCl⁺ + Cl + 2 e⁻", "ωB97M-V": 12.9, "PBE0-D3(BJ)": 13.12, "r²SCAN-D4": 13.49, "B2GP-PLYP-D3(BJ)": 13.03, "CCSD(T)": 13.11}, {"member": "e⁻ + PtCl2(CO) → PtCl(CO)⁺ + Cl + 2 e⁻", "ωB97M-V": 12.29, "PBE0-D3(BJ)": 12.43, "r²SCAN-D4": 12.61, "B2GP-PLYP-D3(BJ)": 12.37, "CCSD(T)": 12.31}, {"member": "e⁻ + PtCl2(CO)2 → PtCl(CO)2⁺ + Cl + 2 e⁻", "ωB97M-V": 11.75, "PBE0-D3(BJ)": 11.78, "r²SCAN-D4": 11.88, "B2GP-PLYP-D3(BJ)": 11.79, "CCSD(T)": 11.75}], "agreement": {"margin": 0.05, "all methods": {"on_each_member's_sign": {"agree": 3, "disagree": 0}, "on_each_pair's_order": {"agree": 3, "disagree": 0}}, "PBE0-D3(BJ) against ωB97M-V": {"on_each_member's_sign": {"agree": 3, "disagree": 0}, "on_each_pair's_order": {"agree": 3, "disagree": 0}, "mean_difference": 0.13, "mean_absolute_difference_as_percent_of_the_mean_size": 1.1, "mean_absolute_difference_in_changes_between_members_as_percent_of_their_mean_size": 16.5}, "r²SCAN-D4 against ωB97M-V": {"on_each_member's_sign": {"agree": 3, "disagree": 0}, "on_each_pair's_order": {"agree": 3, "disagree": 0}, "mean_difference": 0.347, "mean_absolute_difference_as_percent_of_the_mean_size": 2.8, "mean_absolute_difference_in_changes_between_members_as_percent_of_their_mean_size": 40.0}, "B2GP-PLYP-D3(BJ) against ωB97M-V": {"on_each_member's_sign": {"agree": 3, "disagree": 0}, "on_each_pair's_order": {"agree": 3, "disagree": 0}, "mean_difference": 0.0833, "mean_absolute_difference_as_percent_of_the_mean_size": 0.7, "mean_absolute_difference_in_changes_between_members_as_percent_of_their_mean_size": 7.8}, "CCSD(T) against ωB97M-V": {"on_each_member's_sign": {"agree": 3, "disagree": 0}, "on_each_pair's_order": {"agree": 3, "disagree": 0}, "mean_difference": 0.0767, "mean_absolute_difference_as_percent_of_the_mean_size": 0.6, "mean_absolute_difference_in_changes_between_members_as_percent_of_their_mean_size": 18.3}}}, {"quantity": "the threshold at 0 K of dissociative attachment, with the electron on what remains, in eV", "methods_and_checks": ["A threshold is the least energy that an electron has to bring for the parts at rest, with no barrier or resonance calculated, and a negative one means that the step gives out energy. Single points in PySCF, in a triple-zeta basis with diffuse functions (quadruple zeta for CCSD(T)), on ωB97X-D3(BJ) structures, with a shared spin–orbit shift and, unless the value is vertical, zero-point energy. A member may never have been made. Each ion has the lowest form that any start reached. Other isomers weren't searched for, and may lie lower. Thresholds of attachment aren't checked against measurements."], "members": [{"member": "e⁻ + PtCl2 → PtCl⁻ + Cl", "ωB97M-V": 1.31, "PBE0-D3(BJ)": 1.48, "r²SCAN-D4": 1.77, "B2GP-PLYP-D3(BJ)": 1.11, "CCSD(T)": 1.14}, {"member": "e⁻ + PtCl2(CO) → PtCl(CO)⁻ + Cl", "ωB97M-V": -0.93, "PBE0-D3(BJ)": -0.92, "r²SCAN-D4": -0.88, "B2GP-PLYP-D3(BJ)": -1.28, "CCSD(T)": -1.2}, {"member": "e⁻ + PtCl2(CO)2 → PtCl(CO)2⁻ + Cl", "ωB97M-V": 0.34, "PBE0-D3(BJ)": 0.27, "r²SCAN-D4": 0.23, "B2GP-PLYP-D3(BJ)": 0.06, "CCSD(T)": 0.22}], "agreement": {"margin": 0.05, "all methods": {"on_each_member's_sign": {"agree": 3, "disagree": 0}, "on_each_pair's_order": {"agree": 3, "disagree": 0}}, "PBE0-D3(BJ) against ωB97M-V": {"on_each_member's_sign": {"agree": 3, "disagree": 0}, "on_each_pair's_order": {"agree": 3, "disagree": 0}, "mean_difference": 0.0367, "mean_absolute_difference_as_percent_of_the_mean_size": 9.7, "mean_absolute_difference_in_changes_between_members_as_percent_of_their_mean_size": 10.7}, "r²SCAN-D4 against ωB97M-V": {"on_each_member's_sign": {"agree": 3, "disagree": 0}, "on_each_pair's_order": {"agree": 3, "disagree": 0}, "mean_difference": 0.133, "mean_absolute_difference_as_percent_of_the_mean_size": 24.0, "mean_absolute_difference_in_changes_between_members_as_percent_of_their_mean_size": 25.4}, "B2GP-PLYP-D3(BJ) against ωB97M-V": {"on_each_member's_sign": {"agree": 3, "disagree": 0}, "on_each_pair's_order": {"agree": 3, "disagree": 0}, "mean_difference": -0.277, "mean_absolute_difference_as_percent_of_the_mean_size": 32.2, "mean_absolute_difference_in_changes_between_members_as_percent_of_their_mean_size": 6.7}, "CCSD(T) against ωB97M-V": {"on_each_member's_sign": {"agree": 3, "disagree": 0}, "on_each_pair's_order": {"agree": 3, "disagree": 0}, "mean_difference": -0.187, "mean_absolute_difference_as_percent_of_the_mean_size": 21.7, "mean_absolute_difference_in_changes_between_members_as_percent_of_their_mean_size": 6.7}}}]}